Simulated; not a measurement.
{"formula": "Ag2ScInO4", "space_group": "P-3m1", "property": "point defect", "of": {"defect": "In on Sc's site"}, "method": {"name": "r²SCAN supercell at one k-point, searched from several starting structures in PBEsol, corrected for its size, and set against HSE06's band edges", "program": "VASP 6.6.1, with our DFT code for the band edges and the permittivity, and pydefect 0.10.1 for the correction"}, "notes": ["Charges from +2 to −2 were calculated, in a supercell of 72 atoms whose images lie 9.7 Å apart. There, at one mean-value k-point, away from Γ, VASP relaxed 15 defect structures with PBEsol, and then, with r²SCAN, the best at each charge that the defect held. A relaxation stops, often at its first step in the second functional, once it is predicted to gain under 4 meV more in the first or 8 meV in the second, and that gain is counted. One that runs out of steps may have up to 50 meV left. The size correction (after Kumagai and Oba) uses a static permittivity of 7.9 to 11.8 by axis.", "An electron that might trap itself beside it wasn't sought. Only the nearest neighbours are listed, so longer bonds may be left out.", "The remaining notes are on the crystal's structure and ground state.", "r²SCAN puts Cu's and Ag's filled d levels too high, so such a compound's gap is typically 0.8 to 1.5 eV too narrow, and can close."], "caution": "Some of these results are doubtful; see the notes after them.", "structure": {"cell": {"a": 3.243, "c": 12.524}, "sites": [["Ag", "2d", "1/3", "2/3", 0.246], ["Sc", "1a", 0, 0, 0], ["In", "1b", 0, 0, 0.5], ["O", "2d", "1/3", "2/3", 0.0805], ["O", "2d", "1/3", "2/3", 0.4126]], "relaxed_in": "r²SCAN", "starting_structure": "a calculated one from the Open Quantum Materials Database"}, "values": {"host_band_gap_eV": 2.18, "stable_charges": [0], "transition_levels": [], "formation_energy_with_fermi_level_at_valence_band_top_eV": {"0": 0.23}, "formation_energy_with_fermi_level_in_mid_gap_eV": 0.23, "growth_for_these_energies": {"chemical_potentials_from_elements_at_0_K_eV": {"In": -3.59, "Sc": -8.61}, "in_equilibrium_with": ["elemental Ag", "solid AgInO₂ from the Materials Project", "solid AgScO₂ from the Materials Project", "solid In₂O₃ from the Materials Project"]}}, "ground_state": {"method": "r²SCAN", "program": "our DFT code", "energy_above_hull_meV_per_atom": 3, "magnetic_order": "none"}, "notes_on_the_results": {"notes": ["Aligned by the mean electrostatic potential, HSE06's valence-band top lies 0.64 eV below r²SCAN's, and its conduction-band bottom 0.29 eV above r²SCAN's, whose gap is 1.26 eV with the supercell's settings. Unless it is said below, a deep level stays put while those edges move, so its depth changes by that edge's shift.", "The defect is neutral at every Fermi level, with no level in the gap.", "At a charge of 0, it has 6 O at 2.18 Å, where Sc had 6 O at 2.13 Å.", "By these energies the crystal can't form from O₂ at 1000 K and 1 bar (−1.10 eV for O), so, of the growths that its competing phases allow, the one that needs the least of that gas is taken, whether or not it is the best. These energies put the crystal 3 meV per atom above its competing phases of other formulas, which is within the functional's error, so it is taken as level with them, which narrows the chemical potentials' range or fixes them."], "on_the_method": {"known_error": "This sort of defect wasn't checked systematically, but donors' levels deeper than 0.1 eV were 0.4 eV from measured ones on average, and anion vacancies' 0.6 eV; formation energies were 0.5 eV off for Schottky and Frenkel pairs, nearly all in halides, and a like calculation of neutral oxygen vacancies was 0.8 eV off."}}, "run_times": {"this_property": ["Our DFT code, r²SCAN single point (8 atoms, 98 k-points): 7 s on 4 vCPUs (Intel Xeon).", "Our DFT code, HSE06 single point with band energies (8 atoms, 225 k-points, bands at 2 k-points): 63 s on 16 vCPUs (AMD EPYC).", "Our DFT code, r²SCAN single point with band energies (8 atoms, 225 k-points, bands at 4 k-points): 7 s on 4 vCPUs (Intel Xeon).", "Our DFT code, r²SCAN DFPT Γ-point phonons, permittivity and Born charges with their ground state (8 atoms, 225 k-points, further k-points of its own for the field's response): 25 s on 16 vCPUs (AMD EPYC).", "pydefect, finite-size charge corrections, 12 runs: 2 s each on 4 vCPUs (Intel Xeon), summing to 24 s.", "Its runs, timed or not, include those on the perfect crystal, and any on an element, but not those behind its hull of competing phases."]}}